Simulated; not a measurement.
{"formula": "Ti3NbAl2C2", "space_group": "P3m1", "property": "electric field gradients and quadrupole couplings", "method": {"name": "r²SCAN", "program": "dft", "known_error": "In our tests on 74 crystals, 83 quadrupole couplings of various elements lay typically 10% from the measured ones, and within 25% four times in five, though small ones can be far off."}, "notes": ["The gradients are for atoms at rest. Vzz is the tensor's principal value of largest size. A coupling is the size of eQVzz/h, for the isotope's tabulated quadrupole moment Q (Stone, IAEA, INDC(NDS)-0833, 2021). A site's number counts its element's sites in the structure's order."], "caution": "Some of these results are doubtful; see the notes after them.", "structure": {"cell": {"a": 3.059, "c": 13.828}, "sites": [["Ti", "1a", 0, 0, 0], ["Ti", "1a", 0, 0, 0.3298], ["Ti", "1b", "1/3", "2/3", 0.4962], ["Nb", "1b", "1/3", "2/3", 0.8247], ["Al", "1a", 0, 0, 0.66], ["Al", "1b", "1/3", "2/3", 0.1653], ["C", "1c", "2/3", "1/3", 0.4126], ["C", "1c", "2/3", "1/3", 0.9184]], "relaxed_in": "r²SCAN", "starting_structure": "a calculated one from the Materials Project"}, "values": {"sites": {"Ti1": {"Vzz_1e21_V_per_m2": 1.72, "asymmetry": 0.0, "isotope": "49Ti", "quadrupole_coupling_size_MHz": 10.2, "highest_NQR_line_MHz": 2.2}, "Ti2": {"Vzz_1e21_V_per_m2": 2.32, "asymmetry": 0.0, "isotope": "49Ti", "quadrupole_coupling_size_MHz": 13.9, "highest_NQR_line_MHz": 2.97}, "Ti3": {"Vzz_1e21_V_per_m2": 2.51, "asymmetry": 0.0, "isotope": "49Ti", "quadrupole_coupling_size_MHz": 15.0, "highest_NQR_line_MHz": 3.21}, "Nb": {"Vzz_1e21_V_per_m2": 3.33, "asymmetry": 0.0, "isotope": "93Nb", "quadrupole_coupling_size_MHz": 25.8, "highest_NQR_line_MHz": 4.3}, "Al1": {"Vzz_1e21_V_per_m2": -4.36, "asymmetry": 0.0, "Vzz_axis": "along c", "isotope": "27Al", "quadrupole_coupling_size_MHz": 15.5, "highest_NQR_line_MHz": 4.64}, "Al2": {"Vzz_1e21_V_per_m2": -4.46, "asymmetry": 0.0, "Vzz_axis": "along c", "isotope": "27Al", "quadrupole_coupling_size_MHz": 15.8, "highest_NQR_line_MHz": 4.75}, "C1": {"Vzz_1e21_V_per_m2": 0.31, "asymmetry": 0.0}, "C2": {"Vzz_1e21_V_per_m2": 0.23, "asymmetry": 0.0}}}, "ground_state": {"method": "r²SCAN", "program": "dft", "energy_above_hull_meV_per_atom": 7, "magnetic_order": "none"}, "notes_on_the_results": {"notes": ["By Löwdin's projections, Al1's p orbital along the axis of Vzz holds 1.01 electrons, and the two across it 0.67 each on average; Al2's p orbital along the axis of Vzz holds 1.06 electrons, and the two across it 0.69 each on average. These counts move charge from anions to cations, so they compare only between sites with like neighbours, and to about 0.03 electron. In our tests such counts followed large changes of a gradient, but not always those of about 10%.", "At Ti1, Ti2, Ti3, Nb, C1 and C2, a coarser mesh of k-points may change the gradient by up to a quarter, or by 0.04 × 10²¹ V/m² where it is small."]}, "run_times": {"this_property": ["r²SCAN single point with electric field gradients (8 atoms, 4,374 k-points): 18 s on 16 vCPUs (AMD EPYC).", "r²SCAN single point with electric field gradients (8 atoms, 1,764 k-points): 40 s on 4 vCPUs (AMD EPYC).", "r²SCAN single point (8 atoms, 972 k-points): 23 s on 4 vCPUs (AMD EPYC).", "Together these used 9.0 vCPU-minutes."]}}